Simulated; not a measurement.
{"formula": "LaBiS", "space_group": "P4/nmm", "property": "electric field gradients and quadrupole couplings", "method": {"name": "r²SCAN+rVV10", "program": "dft", "known_error": "In our tests on 74 crystals, 83 quadrupole couplings of various elements lay typically 10% from the measured ones, and within 25% four times in five, though small ones can be far off."}, "notes": ["The gradients are for atoms at rest. Vzz is the tensor's principal value of largest size. A coupling is the size of eQVzz/h, for the isotope's tabulated quadrupole moment Q (Stone, IAEA, INDC(NDS)-0833, 2021, and for Bi arXiv:2503.19488). The gradients are calculated with harder PAW data than usual, which can change the gradients at elements other than Bi by about a tenth.", "Spin–orbit coupling is left out, which can move the gradients at and beside Bi. In our tests it moved some heavy elements' by next to nothing, and Bi's in Bi₂Se₃ by over half."], "caution": "Some of these results are doubtful; see the notes after them.", "values": {"sites": {"La": {"Vzz_1e21_V_per_m2": -3.52, "asymmetry": 0.0, "isotope": "139La", "quadrupole_coupling_size_MHz": 17.5, "highest_NQR_line_MHz": 3.76}, "Bi": {"Vzz_1e21_V_per_m2": -89.2, "asymmetry": 0.0, "Vzz_axis": "along c", "isotope": "209Bi", "quadrupole_coupling_size_MHz": 910, "highest_NQR_line_MHz": 152}, "S": {"Vzz_1e21_V_per_m2": -3.46, "asymmetry": 0.0, "isotope": "33S", "quadrupole_coupling_size_MHz": 5.8, "highest_NQR_line_MHz": 2.9}}}, "structure": {"origin_choice": 2, "cell": {"a": 4.28, "c": 9.083}, "sites": [["La", "2c", 0.25, 0.25, 0.3126], ["Bi", "2a", 0.75, 0.25, 0], ["S", "2c", 0.25, 0.25, 0.6286]], "relaxed_in": "r²SCAN+rVV10", "starting_structure": "a calculated one from the Alexandria database"}, "ground_state": {"method": "r²SCAN+rVV10", "program": "dft", "energy_above_hull_meV_per_atom": 0, "magnetic_order": "none"}, "notes_on_the_results": {"notes": ["By Löwdin's projections, Bi's p orbital along the axis of Vzz holds 1.39 electrons, and the two across it 0.98 each on average. These counts move charge from anions to cations, so they compare only between sites with like neighbours, and to about 0.03 electron. In our tests such counts followed large changes of a gradient, but not always those of about 10%.", "At La and S, a coarser mesh of k-points may change the gradient by up to a quarter, or by 0.04 × 10²¹ V/m² where it is small.", "The remaining notes are on the crystal's structure and ground state.", "Spin–orbit coupling takes the ground state's density of states at the Fermi level from 0.11 to 0.16 per eV per atom."]}, "run_times": {"this_property": ["r²SCAN+rVV10 single point with electric field gradients (6 atoms, 2,352 k-points, 800 eV cutoff): 26 s on 16 vCPUs (AMD EPYC).", "r²SCAN+rVV10 single point with electric field gradients (6 atoms, 1,152 k-points, 800 eV cutoff): 59 s on 4 vCPUs (AMD EPYC).", "r²SCAN+rVV10 single point (6 atoms, 512 k-points): 17 s on 4 vCPUs (AMD EPYC).", "Together these used 12 vCPU-minutes."]}}